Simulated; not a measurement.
{"formula": "ZrTi4Se8", "space_group": "R-3m", "property": "orbital make-up of the electronic states", "method": {"name": "r²SCAN, with Löwdin's projections of the states", "program": "our DFT code", "known_error": "In our tests on 61 crystals, our DFT code and VASP agreed within 0.05 eV on a centre and 1 point on a share nine times in ten, but another choice of orbitals often changes a share by 10 to 60% of itself, and typically moves a centre by 0.1 eV, or by 0.3 for an early metal's d and 0.7 for a metal's p."}, "notes": ["Our DFT code projects the states on free atoms' orbitals, made orthogonal by Löwdin's method, and our own script averages over energy, so counts and shares are approximate.", "A shell's centre is the mean energy of the middle 80% of its filled states, over all its element's atoms, and its marks are the means around their 10% and 90% points. Its count includes its share of the bonds, so a formally empty shell has one too.", "Energies are from the Fermi level, and states are counted down to −17 eV. A shell may have gaps between its marks, so its centre is a mean and needn't be a level. Weight in a distant band can pull a mark far out, and the centre too.", "Densities of states are of both spins, and are converged to about 5%, except beside narrow peaks and in dips. Those at the Fermi level are averaged over about 0.1 eV, so beside a steep edge they take in its tail.", "The rest of the states lies in shells that aren't named, such as most elements' outer s, or in no orbital, as between the atoms. Most metals' empty p shells aren't projected on, so their neighbours' counts and shares take in part of that weight.", "These states are calculated without spin–orbit coupling, which would split Se 4p.", "The remaining notes are on the crystal's structure and ground state.", "Without a U, r²SCAN can turn an insulating sulfide or selenide with moments into a metal, as r²SCAN did GaV₄S₈ in our tests, though most such metals had no gap in HSE06 either."], "caution": "The crystal's structure or ground state is in some doubt; see the notes after the results.", "values": {"filled_shells": {"Zr 4d": {"electrons_per_atom": 2.9, "centre_eV": null, "lower_mark_eV": null, "upper_mark_eV": -0.6}, "Ti 3d": {"electrons_per_atom": 2.8, "centre_eV": -2.8, "lower_mark_eV": -6.9, "upper_mark_eV": -0.2}, "Se 4p": {"electrons_per_atom": 4.6, "centre_eV": -3.73, "lower_mark_eV": -5.4, "upper_mark_eV": -2.0}}, "states_at_the_fermi_level_per_eV_per_atom": 0.49, "mean_states_per_eV_per_atom_in_ranges_from_the_fermi_level": {"−1.5 to 0 eV": 0.26, "−0.3 to 0 eV": 0.46, "0 to 0.3 eV": 0.56, "0 to 1.5 eV": 1.09}, "shares_at_the_fermi_level_percent": {"Ti 3d": 78, "Se 4p": 12, "Zr 4d": 6, "the rest": 3}, "states_at_the_fermi_level_per_eV_per_atom_of_its_element": {"Zr 4d": 0.37, "Ti 3d": 1.24, "Se 4p": 0.096}}, "structure": {"cell": {"a": 7.283, "c": 18.577}, "sites": [["Zr", "3a", 0, 0, 0], ["Ti", "3b", 0, 0, 0.5], ["Ti", "9d", 0.5, 0, 0.5], ["Se", "6c", 0, 0, 0.2452], ["Se", "18h", 0.1626, 0.8374, 0.5826]], "relaxed_in": "r²SCAN", "starting_structure": "a calculated one from the Alexandria database"}, "ground_state": {"method": "r²SCAN", "program": "our DFT code", "energy_above_hull_meV_per_atom": 33, "magnetic_order": "ferrimagnetic", "kind_of_order_is_decided_in_this_method": false}, "notes_on_the_results": {"notes": ["Part of Zr 4d lies far down, among the s bands, which pull its lower mark down to −9.8 eV, and can pull its centre too, which comes out at −3.88 eV, so neither is given as a value.", "Within 1.5 eV of the Fermi level the density of states, per eV and atom and averaged over about 0.1 eV, is highest (1.89) at +1.35 eV. Within 1.5 eV of the Fermi level it is lowest (0.089) at −1.00 eV.", "The remaining notes are on the crystal's structure and ground state.", "The magnetic order is undecided, since the lowest states are too close to rank with confidence. DFT often gives a metal weak moments that the real one lacks, so this one's may not be real."]}, "run_times": {"this_property": ["Our DFT code, r²SCAN single point with density of states (13 atoms, 6×6×6 k-mesh, 11×11×11 k-mesh for the density of states, spin-polarised): 67 s on 16 vCPUs (AMD EPYC)."]}}